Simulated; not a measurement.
{"material": "amorphous Nd₀.₆Sc₀.₄O₁.₀₉N₀.₂₇ on GaN", "family": "amorphous insulators on GaN and silicon carbide", "design": {"channel": "GaN", "host": "Nd", "guest": "Sc", "share": 0.4, "nitrogen": 0.2}, "what": "one periodic stack of amorphous Nd₀.₆Sc₀.₄O₁.₀₉N₀.₂₇ and GaN(0001), with two interfaces", "formula": "Ga120Nd27Sc18H18N135O54", "method": "Quenched from the melt with the learned potential PET-MAD, and partly relaxed in r²SCAN (our DFT code) with the channel's inner planes held. The barriers use this stack's line-up, HSE06 edges for the channel, and dielectric-dependent PBE0 edges for the vibrating glass. The channel is two mirrored halves, whose backs are capped with hydrogen and face each other across a gap.", "check_against_measurements": {"summary": "Barriers for holes were compared with 18 photoemission values from three groups, mostly of simple oxides on GaN. A change of insulator within one group's values was 0.63 eV off, against 1.03 eV for predicting no change, but among the metal oxides alone it was hardly better than predicting no change. Barriers for electrons failed the same check (1.6 eV off, no better than no change), and oxynitrides, the interface's own dipole and the other properties are unchecked.", "properties": {"barrier for holes": {"bar": "missed, with an error in a change of 0.63 eV, where 0.5 was allowed and predicting no change gives 1.03", "least_change_taken_as_resolved": "0.65 eV"}}, "failed": {"barrier for electrons": "an error in a change of 1.63 eV, against a bar of 0.50 and 1.60 for predicting no change"}}, "known_limit": "Against 12 measured cases on GaN and SiC, ten of this method's conduction edges were within about 0.8 eV, as often high as low. MgO's was about 3 eV too low, and that of an oxide of Al and Ti 1.5 eV too high. So a change in the barrier for electrons between insulators was no better than predicting none. Where our DFT code holds a lanthanide's 4f shell in the core, it uses pslibrary's PAW files with an added f projector. That projector was set by agreement with VASP, so a repeat in VASP isn't wholly independent.", "caveats": ["The learned potential treated Nd as La. DFT has Nd with its 4f shell in the core, so the edges leave out any 4f levels.", "By our own rule, a cell is partly crystallised if its cations' strongest Bragg peak is over half a perfect crystal's. Glassy ones have 0.15 to 0.4 of it, and some lie between.", "The hybrid's gaps of these glasses can miss those of real films by about 2 eV either way. Silica's is 9.9 eV against a measured 8.9 (Afanas'ev and Stesmans, 2000), and MgO's barriers on GaN are 2.3 eV for holes and 0.1 for electrons, against a measured 1.2 and 2.8 (Supardan and colleagues, 2019)."], "quench_ps": 14.1, "partly_crystallised": false, "strongest_bragg_peak_of_the_cations": 0.302, "barriers_ev": {"electrons": 0.951, "holes": -0.452}, "r2scan_gap_at_one_k_point_ev": 1.468, "largest_force_left_ev_angstrom": 0.07, "structure_from_learned_potential": {"lattice_angstrom": [[9.567, 5.524, 0.0], [-9.567, 5.524, 0.0], [0.0, 0.0, 48.025]], "sites_fractional": [["Ga", 0.0227, 0.5022, 0.5843], ["Ga", 0.1752, 0.8328, 0.5837], ["Ga", 0.0007, 0.02, 0.5845], ["Ga", 0.1728, 0.3557, 0.5831], ["Ga", 0.3182, 0.6556, 0.5833], ["Ga", 0.3284, 0.1589, 0.5818], ["Ga", 0.5027, 0.4976, 0.5817], ["Ga", 0.66, 0.8274, 0.5889], ["Ga", 0.5044, 0.0021, 0.5851], ["Ga", 0.6689, 0.3378, 0.5853], ["Ga", 0.8393, 0.6701, 0.5769], ["Ga", 0.8327, 0.1695, 0.5875], ["N", 0.1658, 0.6697, 0.5674], ["N", 0.3372, 0.998, 0.5694], ["N", 0.1702, 0.1803, 0.5709], ["N", 0.3433, 0.5056, 0.5684], ["N", 0.4944, 0.8272, 0.5733], ["N", 0.5012, 0.3294, 0.5703], ["N", 0.6705, 0.6683, 0.571], ["N", 0.8232, 0.9977, 0.5729], ["N", 0.6697, 0.1715, 0.5717], ["N", 0.8447, 0.5027, 0.5732], ["N", 0.005, 0.845, 0.5729], ["N", 0.9956, 0.3275, 0.57], ["Ga", 0.1667, 0.667, 0.5284], ["Ga", 0.3347, 0.9994, 0.5295], ["Ga", 0.1673, 0.1692, 0.53], ["Ga", 0.3339, 0.5004, 0.5288], ["Ga", 0.4991, 0.8324, 0.5314], ["Ga", 0.5002, 0.3323, 0.5298], ["Ga", 0.6653, 0.6679, 0.5295], ["Ga", 0.8307, 0.9997, 0.5314], ["Ga", 0.6674, 0.1669, 0.5309], ["Ga", 0.8349, 0.4978, 0.53], ["Ga", 0.0034, 0.8373, 0.5299], ["Ga", 0.9985, 0.3314, 0.5298], ["N", 0.0, 0.5, 0.5168], ["N", 0.1667, 0.8333, 0.5168], ["N", 0.0, 0.0, 0.5168], ["N", 0.1667, 0.3333, 0.5168], ["N", 0.3333, 0.6667, 0.5168], ["N", 0.3333, 0.1667, 0.5168], ["N", 0.5, 0.5, 0.5168], ["N", 0.6667, 0.8333, 0.5168], ["N", 0.5, 0.0, 0.5168], ["N", 0.6667, 0.3333, 0.5168], ["N", 0.8333, 0.6667, 0.5168], ["N", 0.8333, 0.1667, 0.5168], ["Ga", 0.0, 0.5, 0.4761], ["Ga", 0.1667, 0.8333, 0.4761], ["Ga", 0.0, 0.0, 0.4761], ["Ga", 0.1667, 0.3333, 0.4761], ["Ga", 0.3333, 0.6667, 0.4761], ["Ga", 0.3333, 0.1667, 0.4761], ["Ga", 0.5, 0.5, 0.4761], ["Ga", 0.6667, 0.8333, 0.4761], ["Ga", 0.5, 0.0, 0.4761], ["Ga", 0.6667, 0.3333, 0.4761], ["Ga", 0.8333, 0.6667, 0.4761], ["Ga", 0.8333, 0.1667, 0.4761], ["N", 0.1667, 0.6667, 0.4627], ["N", 0.3333, 1.0, 0.4627], ["N", 0.1667, 0.1667, 0.4627], ["N", 0.3333, 0.5, 0.4627], ["N", 0.5, 0.8333, 0.4627], ["N", 0.5, 0.3333, 0.4627], ["N", 0.6667, 0.6667, 0.4627], ["N", 0.8333, 1.0, 0.4627], ["N", 0.6667, 0.1667, 0.4627], ["N", 0.8333, 0.5, 0.4627], ["N", 0.0, 0.8333, 0.4627], ["N", 1.0, 0.3333, 0.4627], ["Ga", 0.1667, 0.6667, 0.422], ["Ga", 0.3333, 1.0, 0.422], ["Ga", 0.1667, 0.1667, 0.422], ["Ga", 0.3333, 0.5, 0.422], ["Ga", 0.5, 0.8333, 0.422], ["Ga", 0.5, 0.3333, 0.422], ["Ga", 0.6667, 0.6667, 0.422], ["Ga", 0.8333, 1.0, 0.422], ["Ga", 0.6667, 0.1667, 0.422], ["Ga", 0.8333, 0.5, 0.422], ["Ga", 0.0, 0.8333, 0.422], ["Ga", 1.0, 0.3333, 0.422], ["N", 0.0, 0.5, 0.4087], ["N", 0.1667, 0.8333, 0.4087], ["N", 0.0, 0.0, 0.4087], ["N", 0.1667, 0.3333, 0.4087], ["N", 0.3333, 0.6667, 0.4087], ["N", 0.3333, 0.1667, 0.4087], ["N", 0.5, 0.5, 0.4087], ["N", 0.6667, 0.8333, 0.4087], ["N", 0.5, 0.0, 0.4087], ["N", 0.6667, 0.3333, 0.4087], ["N", 0.8333, 0.6667, 0.4087], ["N", 0.8333, 0.1667, 0.4087], ["Ga", 0.0, 0.5, 0.3679], ["Ga", 0.1667, 0.8333, 0.3679], ["Ga", 0.0, 0.0, 0.3679], ["Ga", 0.1667, 0.3333, 0.3679], ["Ga", 0.3333, 0.6667, 0.3679], ["Ga", 0.3333, 0.1667, 0.3679], ["Ga", 0.5, 0.5, 0.3679], ["Ga", 0.6667, 0.8333, 0.3679], ["Ga", 0.5, 0.0, 0.3679], ["Ga", 0.6667, 0.3333, 0.3679], ["Ga", 0.8333, 0.6667, 0.3679], ["Ga", 0.8333, 0.1667, 0.3679], ["N", 0.1667, 0.6667, 0.3546], ["N", 0.3333, 1.0, 0.3546], ["N", 0.1667, 0.1667, 0.3546], ["N", 0.3333, 0.5, 0.3546], ["N", 0.5, 0.8333, 0.3546], ["N", 0.5, 0.3333, 0.3546], ["N", 0.6667, 0.6667, 0.3546], ["N", 0.8333, 1.0, 0.3546], ["N", 0.6667, 0.1667, 0.3546], ["N", 0.8333, 0.5, 0.3546], ["N", 0.0, 0.8333, 0.3546], ["N", 1.0, 0.3333, 0.3546], ["H", 0.3333, 1.0, 0.3333], ["H", 0.1667, 0.1667, 0.3333], ["H", 0.3333, 0.5, 0.3333], ["H", 0.5, 0.8333, 0.3333], ["H", 0.6667, 0.6667, 0.3333], ["H", 0.6667, 0.1667, 0.3333], ["H", 0.8333, 0.5, 0.3333], ["H", 0.0, 0.8333, 0.3333], ["H", 1.0, 0.3333, 0.3333], ["Ga", 0.984, 0.4823, 0.0022], ["Ga", 0.1503, 0.8236, 0.9964], ["Ga", 0.0032, 0.0099, 0.9992], ["Ga", 0.1652, 0.331, 0.9973], ["Ga", 0.331, 0.6671, 0.9996], ["Ga", 0.3504, 0.1789, 0.998], ["Ga", 0.4989, 0.4964, 0.0084], ["Ga", 0.6661, 0.8347, 0.9972], ["Ga", 0.4905, 0.9899, 0.0018], ["Ga", 0.6822, 0.3372, 0.0007], ["Ga", 0.8273, 0.662, 0.0012], ["Ga", 0.8285, 0.1837, 0.9994], ["N", 0.158, 0.6589, 0.0121], ["N", 0.3228, 0.995, 0.0115], ["N", 0.1758, 0.1722, 0.0121], ["N", 0.3304, 0.4981, 0.0123], ["N", 0.4991, 0.8279, 0.0135], ["N", 0.5136, 0.3377, 0.0157], ["N", 0.6644, 0.6692, 0.0137], ["N", 0.8309, 0.0086, 0.0106], ["N", 0.6552, 0.159, 0.0145], ["N", 0.8345, 0.5046, 0.0164], ["N", 0.9926, 0.8353, 0.0122], ["N", 0.0039, 0.3295, 0.0145], ["Ga", 0.1653, 0.6664, 0.0534], ["Ga", 0.3309, 0.9992, 0.053], ["Ga", 0.1684, 0.1678, 0.0531], ["Ga", 0.3303, 0.4995, 0.0545], ["Ga", 0.5006, 0.8327, 0.0541], ["Ga", 0.5014, 0.3314, 0.0557], ["Ga", 0.6686, 0.6693, 0.0549], ["Ga", 0.833, 0.0015, 0.0528], ["Ga", 0.6653, 0.1654, 0.0547], ["Ga", 0.8333, 0.5006, 0.0558], ["Ga", 0.0002, 0.8342, 0.0534], ["Ga", 0.0008, 0.3324, 0.0547], ["N", 0.0, 0.5, 0.0674], ["N", 0.1667, 0.8333, 0.0674], ["N", 0.0, 0.0, 0.0674], ["N", 0.1667, 0.3333, 0.0674], ["N", 0.3333, 0.6667, 0.0674], ["N", 0.3333, 0.1667, 0.0674], ["N", 0.5, 0.5, 0.0674], ["N", 0.6667, 0.8333, 0.0674], ["N", 0.5, 0.0, 0.0674], ["N", 0.6667, 0.3333, 0.0674], ["N", 0.8333, 0.6667, 0.0674], ["N", 0.8333, 0.1667, 0.0674], ["Ga", 0.0, 0.5, 0.1082], ["Ga", 0.1667, 0.8333, 0.1082], ["Ga", 0.0, 0.0, 0.1082], ["Ga", 0.1667, 0.3333, 0.1082], ["Ga", 0.3333, 0.6667, 0.1082], ["Ga", 0.3333, 0.1667, 0.1082], ["Ga", 0.5, 0.5, 0.1082], ["Ga", 0.6667, 0.8333, 0.1082], ["Ga", 0.5, 0.0, 0.1082], ["Ga", 0.6667, 0.3333, 0.1082], ["Ga", 0.8333, 0.6667, 0.1082], ["Ga", 0.8333, 0.1667, 0.1082], ["N", 0.1667, 0.6667, 0.1215], ["N", 0.3333, 1.0, 0.1215], ["N", 0.1667, 0.1667, 0.1215], ["N", 0.3333, 0.5, 0.1215], ["N", 0.5, 0.8333, 0.1215], ["N", 0.5, 0.3333, 0.1215], ["N", 0.6667, 0.6667, 0.1215], ["N", 0.8333, 1.0, 0.1215], ["N", 0.6667, 0.1667, 0.1215], ["N", 0.8333, 0.5, 0.1215], ["N", 0.0, 0.8333, 0.1215], ["N", 1.0, 0.3333, 0.1215], ["Ga", 0.1667, 0.6667, 0.1622], ["Ga", 0.3333, 1.0, 0.1622], ["Ga", 0.1667, 0.1667, 0.1622], ["Ga", 0.3333, 0.5, 0.1622], ["Ga", 0.5, 0.8333, 0.1622], ["Ga", 0.5, 0.3333, 0.1622], ["Ga", 0.6667, 0.6667, 0.1622], ["Ga", 0.8333, 1.0, 0.1622], ["Ga", 0.6667, 0.1667, 0.1622], ["Ga", 0.8333, 0.5, 0.1622], ["Ga", 0.0, 0.8333, 0.1622], ["Ga", 1.0, 0.3333, 0.1622], ["N", 0.0, 0.5, 0.1756], ["N", 0.1667, 0.8333, 0.1756], ["N", 0.0, 0.0, 0.1756], ["N", 0.1667, 0.3333, 0.1756], ["N", 0.3333, 0.6667, 0.1756], ["N", 0.3333, 0.1667, 0.1756], ["N", 0.5, 0.5, 0.1756], ["N", 0.6667, 0.8333, 0.1756], ["N", 0.5, 0.0, 0.1756], ["N", 0.6667, 0.3333, 0.1756], ["N", 0.8333, 0.6667, 0.1756], ["N", 0.8333, 0.1667, 0.1756], ["Ga", 0.0, 0.5, 0.2163], ["Ga", 0.1667, 0.8333, 0.2163], ["Ga", 0.0, 0.0, 0.2163], ["Ga", 0.1667, 0.3333, 0.2163], ["Ga", 0.3333, 0.6667, 0.2163], ["Ga", 0.3333, 0.1667, 0.2163], ["Ga", 0.5, 0.5, 0.2163], ["Ga", 0.6667, 0.8333, 0.2163], ["Ga", 0.5, 0.0, 0.2163], ["Ga", 0.6667, 0.3333, 0.2163], ["Ga", 0.8333, 0.6667, 0.2163], ["Ga", 0.8333, 0.1667, 0.2163], ["N", 0.1667, 0.6667, 0.2296], ["N", 0.3333, 1.0, 0.2296], ["N", 0.1667, 0.1667, 0.2296], ["N", 0.3333, 0.5, 0.2296], ["N", 0.5, 0.8333, 0.2296], ["N", 0.5, 0.3333, 0.2296], ["N", 0.6667, 0.6667, 0.2296], ["N", 0.8333, 1.0, 0.2296], ["N", 0.6667, 0.1667, 0.2296], ["N", 0.8333, 0.5, 0.2296], ["N", 0.0, 0.8333, 0.2296], ["N", 1.0, 0.3333, 0.2296], ["H", 0.3333, 1.0, 0.2509], ["H", 0.1667, 0.1667, 0.2509], ["H", 0.3333, 0.5, 0.2509], ["H", 0.5, 0.8333, 0.2509], ["H", 0.6667, 0.6667, 0.2509], ["H", 0.6667, 0.1667, 0.2509], ["H", 0.8333, 0.5, 0.2509], ["H", 0.0, 0.8333, 0.2509], ["H", 1.0, 0.3333, 0.2509], ["O", 0.8467, 0.2048, 0.6257], ["N", 0.2008, 0.9662, 0.6753], ["O", 0.5332, 0.025, 0.6234], ["O", 0.4869, 0.1726, 0.6635], ["O", 0.8969, 0.0955, 0.7667], ["N", 0.0649, 0.8815, 0.8503], ["Sc", 0.4801, 0.0795, 0.7615], ["Nd", 0.9256, 0.2362, 0.9214], ["N", 0.3222, 0.3359, 0.6675], ["Nd", 0.7125, 0.8732, 0.6718], ["O", 0.1764, 0.1426, 0.7219], ["N", 0.11, 0.7773, 0.9572], ["Nd", 0.8821, 0.8276, 0.9357], ["O", 0.1135, 0.5958, 0.7373], ["N", 0.4257, 0.2576, 0.962], ["N", 0.4465, 0.0852, 0.7211], ["O", 0.3046, 0.7374, 0.9068], ["Nd", 0.5776, 0.1801, 0.9405], ["O", 0.3904, 0.9743, 0.8633], ["Nd", 0.6656, 0.0698, 0.8617], ["Sc", 0.8783, 0.0588, 0.8103], ["O", 0.7264, 0.8554, 0.8042], ["O", 0.8831, 0.506, 0.7873], ["Nd", 0.1373, 0.8245, 0.8911], ["Sc", 0.3276, 0.7057, 0.8579], ["Nd", 0.3934, 0.4551, 0.7155], ["O", 0.6765, 0.8092, 0.9594], ["Sc", 0.3514, 0.9657, 0.6446], ["N", 0.1773, 0.5108, 0.6121], ["N", 0.3011, 0.5073, 0.8487], ["Nd", 0.9459, 0.6723, 0.7499], ["O", 0.3422, 0.0313, 0.9181], ["O", 0.0931, 0.8361, 0.7869], ["Sc", 0.8983, 0.0892, 0.7235], ["O", 0.9124, 0.6443, 0.9106], ["O", 0.1259, 0.8606, 0.7296], ["O", 0.5492, 0.6386, 0.6867], ["O", 0.6607, 0.3564, 0.6242], ["O", 0.3386, 0.7836, 0.6651], ["Sc", 0.1489, 0.6346, 0.6472], ["Sc", 0.0704, 0.067, 0.862], ["Nd", 0.3048, 0.8401, 0.7119], ["O", 0.6972, 0.9636, 0.7158], ["Sc", 0.3056, 0.8459, 0.9425], ["O", 0.1518, 0.3395, 0.9585], ["Sc", 0.2334, 0.5232, 0.9349], ["O", 0.0728, 0.5953, 0.8599], ["Nd", 0.2777, 0.6522, 0.7787], ["O", 0.9572, 0.2908, 0.7215], ["N", 0.3032, 0.2148, 0.8594], ["O", 0.0199, 0.0334, 0.961], ["O", 0.0571, 0.9862, 0.9034], ["O", 0.1442, 0.4773, 0.6745], ["Nd", 0.0301, 0.8738, 0.6399], ["Nd", 0.781, 0.4558, 0.8789], ["O", 0.0094, 0.0551, 0.6222], ["Nd", 0.2964, 0.3292, 0.8128], ["Nd", 0.9913, 0.6782, 0.8236], ["O", 0.5404, 0.8145, 0.8655], ["Nd", 0.4008, 0.5776, 0.6479], ["O", 0.8257, 0.4927, 0.7182], ["Sc", 0.6809, 0.2095, 0.6443], ["O", 0.1025, 0.2695, 0.8881], ["N", 0.407, 0.1827, 0.7899], ["O", 0.796, 0.6105, 0.9636], ["O", 0.9783, 0.5983, 0.6676], ["Nd", 0.6554, 0.3383, 0.8068], ["O", 0.3068, 0.1161, 0.6193], ["Sc", 0.3129, 0.3915, 0.8801], ["O", 0.7719, 0.3034, 0.6808], ["Sc", 0.4383, 0.1698, 0.879], ["O", 0.484, 0.9693, 0.9632], ["N", 0.3852, 0.5004, 0.9166], ["O", 0.9463, 0.054, 0.6839], ["Sc", 0.4352, 0.2911, 0.6386], ["N", 0.5773, 0.337, 0.9057], ["O", 0.1411, 0.4218, 0.795], ["Nd", 0.5497, 0.8038, 0.9185], ["O", 0.8267, 0.2145, 0.8164], ["O", 0.7446, 0.5556, 0.8373], ["O", 0.698, 0.7278, 0.9018], ["O", 0.6812, 0.0555, 0.9115], ["O", 0.5414, 0.3728, 0.7091], ["Nd", 0.7117, 0.7607, 0.8519], ["O", 0.485, 0.4757, 0.6194], ["Nd", 0.2821, 0.9891, 0.8236], ["Sc", 0.9518, 0.5744, 0.9455], ["O", 0.8987, 0.8865, 0.7375], ["O", 0.6053, 0.2445, 0.8503], ["O", 0.0335, 0.4715, 0.9253], ["Sc", 0.9845, 0.46, 0.6999], ["O", 0.335, 0.6817, 0.9611], ["Nd", 0.9328, 0.3314, 0.7692], ["O", 0.8634, 0.7781, 0.6772], ["O", 0.8553, 0.0107, 0.8538], ["O", 0.4452, 0.6062, 0.7555], ["O", 0.6351, 0.788, 0.6266], ["N", 0.18, 0.8033, 0.6218], ["Nd", 0.0688, 0.2458, 0.6548], ["O", 0.8544, 0.2911, 0.8797], ["N", 0.0905, 0.1275, 0.8138], ["O", 0.4455, 0.8784, 0.761], ["N", 0.8233, 0.3375, 0.9709], ["Nd", 0.7445, 0.5351, 0.6765], ["Sc", 0.3447, 0.1574, 0.6951], ["Nd", 0.6481, 0.8364, 0.758], ["O", 0.6776, 0.2373, 0.7588], ["Nd", 0.2191, 0.1668, 0.9345], ["O", 0.279, 0.7597, 0.8205], ["Sc", 0.6485, 0.269, 0.7165], ["Nd", 0.5671, 0.4937, 0.9373], ["Sc", 0.04, 0.939, 0.7029], ["Nd", 0.1113, 0.0364, 0.7666], ["Nd", 0.0421, 0.3775, 0.8474]]}, "structure_after_r2scan": {"lattice_angstrom": [[9.567, 5.524, 0.0], [-9.567, 5.524, 0.0], [0.0, 0.0, 48.025]], "sites_fractional": [["Ga", 0.0236, 0.5022, 0.5849], ["Ga", 0.1763, 0.8322, 0.5848], ["Ga", 1.0, 0.016, 0.5865], ["Ga", 0.1742, 0.3566, 0.584], ["Ga", 0.3194, 0.6548, 0.584], ["Ga", 0.3282, 0.1584, 0.5827], ["Ga", 0.502, 0.497, 0.5821], ["Ga", 0.6598, 0.8274, 0.5901], ["Ga", 0.5056, 0.0026, 0.5853], ["Ga", 0.6682, 0.3376, 0.5853], ["Ga", 0.8396, 0.6703, 0.5776], ["Ga", 0.8344, 0.1708, 0.5879], ["N", 0.1669, 0.6692, 0.5679], ["N", 0.3378, 0.9981, 0.5699], ["N", 0.1682, 0.1782, 0.5719], ["N", 0.3431, 0.5051, 0.5683], ["N", 0.4956, 0.8274, 0.5735], ["N", 0.5004, 0.3289, 0.5703], ["N", 0.6705, 0.6685, 0.5715], ["N", 0.8246, 0.9977, 0.5736], ["N", 0.671, 0.1721, 0.5718], ["N", 0.8445, 0.5027, 0.5731], ["N", 0.006, 0.844, 0.5731], ["N", 0.9974, 0.3289, 0.5702], ["Ga", 0.1669, 0.667, 0.5289], ["Ga", 0.3348, 0.9995, 0.53], ["Ga", 0.1669, 0.1692, 0.5308], ["Ga", 0.3338, 0.5004, 0.529], ["Ga", 0.4991, 0.8322, 0.5318], ["Ga", 0.4999, 0.3321, 0.5301], ["Ga", 0.6653, 0.668, 0.5301], ["Ga", 0.8309, 0.9997, 0.5321], ["Ga", 0.6676, 0.1671, 0.5312], ["Ga", 0.8351, 0.498, 0.5304], ["Ga", 0.0036, 0.8376, 0.5305], ["Ga", 0.9989, 0.3316, 0.5301], ["N", 0.0, 0.5, 0.5168], ["N", 0.1667, 0.8333, 0.5168], ["N", 0.0, 0.0, 0.5168], ["N", 0.1667, 0.3333, 0.5168], ["N", 0.3333, 0.6667, 0.5168], ["N", 0.3333, 0.1667, 0.5168], ["N", 0.5, 0.5, 0.5168], ["N", 0.6667, 0.8333, 0.5168], ["N", 0.5, 0.0, 0.5168], ["N", 0.6667, 0.3333, 0.5168], ["N", 0.8333, 0.6667, 0.5168], ["N", 0.8333, 0.1667, 0.5168], ["Ga", 0.0, 0.5, 0.4761], ["Ga", 0.1667, 0.8333, 0.4761], ["Ga", 0.0, 0.0, 0.4761], ["Ga", 0.1667, 0.3333, 0.4761], ["Ga", 0.3333, 0.6667, 0.4761], ["Ga", 0.3333, 0.1667, 0.4761], ["Ga", 0.5, 0.5, 0.4761], ["Ga", 0.6667, 0.8333, 0.4761], ["Ga", 0.5, 0.0, 0.4761], ["Ga", 0.6667, 0.3333, 0.4761], ["Ga", 0.8333, 0.6667, 0.4761], ["Ga", 0.8333, 0.1667, 0.4761], ["N", 0.1667, 0.6667, 0.4627], ["N", 0.3333, 1.0, 0.4627], ["N", 0.1667, 0.1667, 0.4627], ["N", 0.3333, 0.5, 0.4627], ["N", 0.5, 0.8333, 0.4627], ["N", 0.5, 0.3333, 0.4627], ["N", 0.6667, 0.6667, 0.4627], ["N", 0.8333, 1.0, 0.4627], ["N", 0.6667, 0.1667, 0.4627], ["N", 0.8333, 0.5, 0.4627], ["N", 0.0, 0.8333, 0.4627], ["N", 1.0, 0.3333, 0.4627], ["Ga", 0.1667, 0.6667, 0.422], ["Ga", 0.3333, 1.0, 0.422], ["Ga", 0.1667, 0.1667, 0.422], ["Ga", 0.3333, 0.5, 0.422], ["Ga", 0.5, 0.8333, 0.422], ["Ga", 0.5, 0.3333, 0.422], ["Ga", 0.6667, 0.6667, 0.422], ["Ga", 0.8333, 1.0, 0.422], ["Ga", 0.6667, 0.1667, 0.422], ["Ga", 0.8333, 0.5, 0.422], ["Ga", 0.0, 0.8333, 0.422], ["Ga", 1.0, 0.3333, 0.422], ["N", 0.0, 0.5, 0.4087], ["N", 0.1667, 0.8333, 0.4087], ["N", 0.0, 0.0, 0.4087], ["N", 0.1667, 0.3333, 0.4087], ["N", 0.3333, 0.6667, 0.4087], ["N", 0.3333, 0.1667, 0.4087], ["N", 0.5, 0.5, 0.4087], ["N", 0.6667, 0.8333, 0.4087], ["N", 0.5, 0.0, 0.4087], ["N", 0.6667, 0.3333, 0.4087], ["N", 0.8333, 0.6667, 0.4087], ["N", 0.8333, 0.1667, 0.4087], ["Ga", 0.0, 0.5, 0.3679], ["Ga", 0.1667, 0.8333, 0.3679], ["Ga", 0.0, 0.0, 0.3679], ["Ga", 0.1667, 0.3333, 0.3679], ["Ga", 0.3333, 0.6667, 0.3679], ["Ga", 0.3333, 0.1667, 0.3679], ["Ga", 0.5, 0.5, 0.3679], ["Ga", 0.6667, 0.8333, 0.3679], ["Ga", 0.5, 0.0, 0.3679], ["Ga", 0.6667, 0.3333, 0.3679], ["Ga", 0.8333, 0.6667, 0.3679], ["Ga", 0.8333, 0.1667, 0.3679], ["N", 0.1667, 0.6667, 0.3546], ["N", 0.3333, 1.0, 0.3546], ["N", 0.1667, 0.1667, 0.3546], ["N", 0.3333, 0.5, 0.3546], ["N", 0.5, 0.8333, 0.3546], ["N", 0.5, 0.3333, 0.3546], ["N", 0.6667, 0.6667, 0.3546], ["N", 0.8333, 1.0, 0.3546], ["N", 0.6667, 0.1667, 0.3546], ["N", 0.8333, 0.5, 0.3546], ["N", 0.0, 0.8333, 0.3546], ["N", 1.0, 0.3333, 0.3546], ["H", 0.3333, 1.0, 0.3333], ["H", 0.1667, 0.1667, 0.3333], ["H", 0.3333, 0.5, 0.3333], ["H", 0.5, 0.8333, 0.3333], ["H", 0.6667, 0.6667, 0.3333], ["H", 0.6667, 0.1667, 0.3333], ["H", 0.8333, 0.5, 0.3333], ["H", 0.0, 0.8333, 0.3333], ["H", 1.0, 0.3333, 0.3333], ["Ga", 0.9943, 0.4912, 0.0045], ["Ga", 0.1502, 0.8242, 0.9964], ["Ga", 0.0006, 0.0076, 0.9985], ["Ga", 0.1639, 0.3289, 0.9968], ["Ga", 0.3328, 0.6662, 0.9989], ["Ga", 0.3484, 0.1783, 0.9973], ["Ga", 0.498, 0.4927, 0.0064], ["Ga", 0.6659, 0.8335, 0.9963], ["Ga", 0.4888, 0.9887, 0.0016], ["Ga", 0.6801, 0.3306, 0.9992], ["Ga", 0.8253, 0.66, 0.0004], ["Ga", 0.824, 0.1819, 0.9979], ["N", 0.164, 0.6632, 0.0129], ["N", 0.3217, 0.9953, 0.0117], ["N", 0.173, 0.1701, 0.012], ["N", 0.3299, 0.4961, 0.0121], ["N", 0.4995, 0.827, 0.0132], ["N", 0.5139, 0.3356, 0.0153], ["N", 0.6628, 0.6668, 0.0133], ["N", 0.8301, 0.008, 0.0103], ["N", 0.6535, 0.1561, 0.015], ["N", 0.8342, 0.501, 0.0151], ["N", 0.9903, 0.8331, 0.0122], ["N", 0.0012, 0.329, 0.0137], ["Ga", 0.1672, 0.6678, 0.0538], ["Ga", 0.3309, 0.9996, 0.0528], ["Ga", 0.168, 0.1672, 0.0528], ["Ga", 0.3308, 0.4993, 0.0539], ["Ga", 0.501, 0.8327, 0.0536], ["Ga", 0.5016, 0.3315, 0.055], ["Ga", 0.6676, 0.6687, 0.0543], ["Ga", 0.8326, 0.0015, 0.0522], ["Ga", 0.6651, 0.1651, 0.0546], ["Ga", 0.8324, 0.5, 0.0551], ["Ga", 0.9996, 0.8341, 0.0531], ["Ga", 0.0003, 0.3313, 0.0543], ["N", 0.0, 0.5, 0.0674], ["N", 0.1667, 0.8333, 0.0674], ["N", 0.0, 0.0, 0.0674], ["N", 0.1667, 0.3333, 0.0674], ["N", 0.3333, 0.6667, 0.0674], ["N", 0.3333, 0.1667, 0.0674], ["N", 0.5, 0.5, 0.0674], ["N", 0.6667, 0.8333, 0.0674], ["N", 0.5, 0.0, 0.0674], ["N", 0.6667, 0.3333, 0.0674], ["N", 0.8333, 0.6667, 0.0674], ["N", 0.8333, 0.1667, 0.0674], ["Ga", 0.0, 0.5, 0.1082], ["Ga", 0.1667, 0.8333, 0.1082], ["Ga", 0.0, 0.0, 0.1082], ["Ga", 0.1667, 0.3333, 0.1082], ["Ga", 0.3333, 0.6667, 0.1082], ["Ga", 0.3333, 0.1667, 0.1082], ["Ga", 0.5, 0.5, 0.1082], ["Ga", 0.6667, 0.8333, 0.1082], ["Ga", 0.5, 0.0, 0.1082], ["Ga", 0.6667, 0.3333, 0.1082], ["Ga", 0.8333, 0.6667, 0.1082], ["Ga", 0.8333, 0.1667, 0.1082], ["N", 0.1667, 0.6667, 0.1215], ["N", 0.3333, 1.0, 0.1215], ["N", 0.1667, 0.1667, 0.1215], ["N", 0.3333, 0.5, 0.1215], ["N", 0.5, 0.8333, 0.1215], ["N", 0.5, 0.3333, 0.1215], ["N", 0.6667, 0.6667, 0.1215], ["N", 0.8333, 1.0, 0.1215], ["N", 0.6667, 0.1667, 0.1215], ["N", 0.8333, 0.5, 0.1215], ["N", 0.0, 0.8333, 0.1215], ["N", 1.0, 0.3333, 0.1215], ["Ga", 0.1667, 0.6667, 0.1622], ["Ga", 0.3333, 1.0, 0.1622], ["Ga", 0.1667, 0.1667, 0.1622], ["Ga", 0.3333, 0.5, 0.1622], ["Ga", 0.5, 0.8333, 0.1622], ["Ga", 0.5, 0.3333, 0.1622], ["Ga", 0.6667, 0.6667, 0.1622], ["Ga", 0.8333, 1.0, 0.1622], ["Ga", 0.6667, 0.1667, 0.1622], ["Ga", 0.8333, 0.5, 0.1622], ["Ga", 0.0, 0.8333, 0.1622], ["Ga", 1.0, 0.3333, 0.1622], ["N", 0.0, 0.5, 0.1756], ["N", 0.1667, 0.8333, 0.1756], ["N", 0.0, 0.0, 0.1756], ["N", 0.1667, 0.3333, 0.1756], ["N", 0.3333, 0.6667, 0.1756], ["N", 0.3333, 0.1667, 0.1756], ["N", 0.5, 0.5, 0.1756], ["N", 0.6667, 0.8333, 0.1756], ["N", 0.5, 0.0, 0.1756], ["N", 0.6667, 0.3333, 0.1756], ["N", 0.8333, 0.6667, 0.1756], ["N", 0.8333, 0.1667, 0.1756], ["Ga", 0.0, 0.5, 0.2163], ["Ga", 0.1667, 0.8333, 0.2163], ["Ga", 0.0, 0.0, 0.2163], ["Ga", 0.1667, 0.3333, 0.2163], ["Ga", 0.3333, 0.6667, 0.2163], ["Ga", 0.3333, 0.1667, 0.2163], ["Ga", 0.5, 0.5, 0.2163], ["Ga", 0.6667, 0.8333, 0.2163], ["Ga", 0.5, 0.0, 0.2163], ["Ga", 0.6667, 0.3333, 0.2163], ["Ga", 0.8333, 0.6667, 0.2163], ["Ga", 0.8333, 0.1667, 0.2163], ["N", 0.1667, 0.6667, 0.2296], ["N", 0.3333, 1.0, 0.2296], ["N", 0.1667, 0.1667, 0.2296], ["N", 0.3333, 0.5, 0.2296], ["N", 0.5, 0.8333, 0.2296], ["N", 0.5, 0.3333, 0.2296], ["N", 0.6667, 0.6667, 0.2296], ["N", 0.8333, 1.0, 0.2296], ["N", 0.6667, 0.1667, 0.2296], ["N", 0.8333, 0.5, 0.2296], ["N", 0.0, 0.8333, 0.2296], ["N", 1.0, 0.3333, 0.2296], ["H", 0.3333, 1.0, 0.2509], ["H", 0.1667, 0.1667, 0.2509], ["H", 0.3333, 0.5, 0.2509], ["H", 0.5, 0.8333, 0.2509], ["H", 0.6667, 0.6667, 0.2509], ["H", 0.6667, 0.1667, 0.2509], ["H", 0.8333, 0.5, 0.2509], ["H", 0.0, 0.8333, 0.2509], ["H", 1.0, 0.3333, 0.2509], ["O", 0.8522, 0.2108, 0.6259], ["N", 0.2109, 0.9661, 0.6772], ["O", 0.5361, 0.0272, 0.6232], ["O", 0.4888, 0.1696, 0.663], ["O", 0.8995, 0.0983, 0.7675], ["N", 0.059, 0.8718, 0.8503], ["Sc", 0.4763, 0.0764, 0.7625], ["Nd", 0.9182, 0.2352, 0.9228], ["N", 0.323, 0.3395, 0.6681], ["Nd", 0.7233, 0.8638, 0.6732], ["O", 0.2025, 0.1558, 0.7235], ["N", 0.1049, 0.7683, 0.9582], ["Nd", 0.8775, 0.8194, 0.9346], ["O", 0.1163, 0.5969, 0.7382], ["N", 0.4194, 0.2585, 0.9616], ["N", 0.4677, 0.085, 0.721], ["O", 0.2998, 0.73, 0.9058], ["Nd", 0.5653, 0.1669, 0.9391], ["O", 0.3835, 0.9625, 0.8626], ["Nd", 0.6686, 0.0668, 0.8634], ["Sc", 0.8739, 0.056, 0.8107], ["O", 0.7188, 0.8535, 0.8044], ["O", 0.8784, 0.5078, 0.7868], ["Nd", 0.1329, 0.8184, 0.8904], ["Sc", 0.3308, 0.7062, 0.8575], ["Nd", 0.4025, 0.4468, 0.7157], ["O", 0.6773, 0.8093, 0.9586], ["Sc", 0.3575, 0.9624, 0.6457], ["N", 0.1828, 0.5103, 0.6128], ["N", 0.2952, 0.5011, 0.8502], ["Nd", 0.9584, 0.6825, 0.7509], ["O", 0.3327, 0.0214, 0.9174], ["O", 0.0858, 0.8362, 0.7883], ["Sc", 0.8809, 0.0865, 0.7252], ["O", 0.9099, 0.6401, 0.9101], ["O", 0.1431, 0.8751, 0.7319], ["O", 0.5622, 0.6297, 0.6862], ["O", 0.658, 0.3567, 0.6239], ["O", 0.3382, 0.774, 0.6667], ["Sc", 0.1495, 0.6288, 0.6486], ["Sc", 0.0659, 0.0543, 0.8614], ["Nd", 0.31, 0.8427, 0.713], ["O", 0.6893, 0.944, 0.7162], ["Sc", 0.2994, 0.8367, 0.9416], ["O", 0.1495, 0.3322, 0.9582], ["Sc", 0.2312, 0.5148, 0.9336], ["O", 0.0488, 0.577, 0.8597], ["Nd", 0.27, 0.6408, 0.778], ["O", 0.8985, 0.279, 0.724], ["N", 0.2967, 0.2087, 0.8604], ["O", 0.0141, 0.0259, 0.9603], ["O", 0.0517, 0.9749, 0.9034], ["O", 0.1304, 0.4631, 0.6752], ["Nd", 0.0406, 0.869, 0.6436], ["Nd", 0.7792, 0.4477, 0.8785], ["O", 0.0034, 0.0395, 0.6245], ["Nd", 0.2904, 0.3163, 0.8151], ["Nd", 0.984, 0.6687, 0.8238], ["O", 0.5416, 0.8108, 0.8651], ["Nd", 0.4043, 0.575, 0.6495], ["O", 0.8288, 0.5027, 0.7201], ["Sc", 0.6833, 0.2147, 0.6445], ["O", 0.1131, 0.2754, 0.8953], ["N", 0.4024, 0.1767, 0.7918], ["O", 0.7894, 0.6065, 0.9631], ["O", 0.984, 0.605, 0.669], ["Nd", 0.6507, 0.333, 0.8076], ["O", 0.3074, 0.1166, 0.62], ["Sc", 0.3157, 0.3912, 0.8813], ["O", 0.7717, 0.3207, 0.68], ["Sc", 0.4343, 0.1605, 0.8781], ["O", 0.47, 0.9627, 0.9636], ["N", 0.3983, 0.5125, 0.9165], ["O", 0.9523, 0.0649, 0.6869], ["Sc", 0.4355, 0.291, 0.6394], ["N", 0.5746, 0.3294, 0.905], ["O", 0.1393, 0.418, 0.7956], ["Nd", 0.5452, 0.7893, 0.9174], ["O", 0.8329, 0.2194, 0.8175], ["O", 0.7438, 0.5542, 0.8385], ["O", 0.7049, 0.7337, 0.9009], ["O", 0.6702, 0.0494, 0.9119], ["O", 0.5487, 0.3656, 0.7098], ["Nd", 0.7152, 0.762, 0.852], ["O", 0.4774, 0.4718, 0.6194], ["Nd", 0.2725, 0.9746, 0.823], ["Sc", 0.9461, 0.5706, 0.9451], ["O", 0.9107, 0.8917, 0.7389], ["O", 0.6068, 0.237, 0.8507], ["O", 0.0304, 0.4691, 0.9271], ["Sc", 0.9816, 0.4622, 0.7011], ["O", 0.3291, 0.6734, 0.9606], ["Nd", 0.9265, 0.3295, 0.7724], ["O", 0.8743, 0.7833, 0.6791], ["O", 0.8532, 0.0079, 0.8543], ["O", 0.442, 0.6037, 0.7545], ["O", 0.6309, 0.7859, 0.6278], ["N", 0.1843, 0.7993, 0.6226], ["Nd", 0.0715, 0.2413, 0.6556], ["O", 0.8549, 0.285, 0.8811], ["N", 0.0847, 0.1189, 0.8152], ["O", 0.4429, 0.8736, 0.7618], ["N", 0.7992, 0.3094, 0.9683], ["Nd", 0.7459, 0.5356, 0.6797], ["Sc", 0.3634, 0.1581, 0.6971], ["Nd", 0.6314, 0.8267, 0.7594], ["O", 0.6729, 0.2339, 0.7632], ["Nd", 0.2061, 0.1587, 0.9329], ["O", 0.2633, 0.7466, 0.8199], ["Sc", 0.671, 0.2715, 0.7194], ["Nd", 0.5649, 0.4796, 0.9362], ["Sc", 0.0546, 0.9531, 0.7056], ["Nd", 0.107, 0.0379, 0.768], ["Nd", 0.0418, 0.3744, 0.849]]}, "definitions": "The barrier for holes is the channel's valence edge less the insulator's, and that for electrons is the insulator's conduction edge less the channel's. By our own rule, the glass's valence edge passes over one filled level for every 20 anions, which in oxides usually puts it 0.2 to 0.7 eV under the highest, and with nitrogen can put it further. Its conduction edge passes over up to as many empty levels that are spread over fewer than ten atoms.", "run_times": ["r²SCAN and HSE06 on the channel's crystal in our DFT code (4 atoms): 11 s on 16 vCPUs (Intel Xeon).", "melt, quench and vibrations of the glass with PET-MAD, 6 runs (99 atoms): 1,910 to 2,175 s each on 4 vCPUs (AMD EPYC).", "r²SCAN relaxation of the glass in our DFT code, 6 runs (99 atoms): 373 to 821 s each on 16 vCPUs (Intel Xeon).", "levels of the glass in our DFT code, once with HSE06 and twice with dielectric-dependent PBE0, 6 runs (99 atoms): 440 to 670 s each on 16 vCPUs (Intel Xeon).", "melt and quench of the insulator on the channel with PET-MAD, 10 runs (282 atoms): 551 to 1,430 s each on 16 vCPUs (AMD EPYC, Intel Xeon).", "r²SCAN relaxation of the stack in our DFT code, 10 runs (372 atoms): 757 to 1,486 s each on 16 vCPUs (Intel Xeon)."]}